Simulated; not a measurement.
{"reaction": "[Ni(HO₂)(H₂O)₅]²⁺ + e⁻ ⇌ [Ni(HO₂)(H₂O)₅]⁺", "what": "Reduction of Ni(III) with 1 × peroxide, at a net charge of +2, to Ni(II), with no proton", "ligand": {"name": "peroxide", "as_a_neutral_molecule": "H₂O₂", "SMILES_without_its_movable_protons,_and_with_its_donors_numbered": "[O-:1][O-:2]"}, "about": "An equilibrium in water at 25 °C and infinite dilution, of the sort that decides what wet etches, cleans and polishes dissolve and keep in solution. A complex here has one central atom, and is given in its lowest form found, with whatever number of bound waters that has. Ions and ligands are crossed to fill series, so many of these species would really precipitate, polymerise or react further, or form too slowly to be seen, and none of that is considered.", "series": ["Reduction of M(III) with 1 × peroxide, at a net charge of +2, to M(II), with no proton", "Reduction of Ni(III) with 1 × L, at a net charge of +2, to Ni(II), with no proton", "Reduction of Ni(III) with n × peroxide, at a net charge of +3 − n, to Ni(II), with no proton", "Reduction of Ni(III) with 1 × peroxide, at a net charge of q, to Ni(II), with no proton"], "method": {"solvent": "There are two models of the water, both inside a continuum. The fuller one gives each solute 12 explicit outer waters, beyond any that are bound to its centre. The other has no outer waters. The continuum has no hydrogen bonds, and hydrates small or highly charged ions too weakly, so without outer waters a reaction that neutralises charge is often too favourable by many powers of ten.", "structures": "The learned potential OrbMol-v2, with a cheap continuum and corrections from DFT, searched the number of bound waters, the donors, the protons' places, the shape and the conformation. The lowest forms were then relaxed in B3LYP-D4 by PySCF, in C-PCM water with SMD's radii, with def2-SVP on H to F, def2-TZVP on heavier atoms (less the main groups' f functions), and diffuse functions on N, chalcogens and halogens. They were ranked by their free energy in ωB97M-V, the main method, less 8 kJ/mol for each bound water, which is our estimate of its gain from outer waters. The lowest was given outer waters, as were any close second and any likely form with one or two more bound waters, which may last only among outer ones. The lowest of those was then taken, by that method and the potential's vibrations, or by DFT's own where those were in doubt. It's used in every method. The model with no outer waters uses the form from which that cluster was begun, which needn't be its own lowest. Except under its clusters, a species is described below as it is with no outer waters.", "outer_waters": "The learned potential searched about 250 arrangements of the outer waters on that form, and B3LYP-D4 relaxed the whole of the likeliest cluster in which the solute keeps its protons and ligands. Its vibrations are from one-sided differences of DFT's forces, less the potential's estimate of their anharmonic error. A solute X has the chemical potential of X(H₂O)₁₂, less that of (H₂O)₁₂ at a twelfth of the liquid's concentration. One minimum so stands for the liquid's many arrangements. Bound waters may come off as it relaxes, which leaves more than 12 outer ones, and those further ones are subtracted at water's own chemical potential. The solute's conformation isn't searched again among the waters, so it may keep an inner hydrogen bond that they would really open. A free ligand, or an ion with only water's ligands, usually has the mean of two or three independent searches. Any CCSD(T) value with outer waters is ωB97M-V's, plus what CCSD(T) changes in the reaction without them, in which each proton is for this counted as H₃O⁺ less H₂O. There is none if a species has another form among the waters.", "free_energies": "All methods share the terms for nuclear motion: a rigid rotor with B3LYP-D4's unscaled harmonic vibrations, from differences of its forces, with Grimme's free-rotor entropy for modes under about 100 cm⁻¹. Small imaginary wavenumbers, which waters' nearly free turns often give, count as real. The terms include the spin's multiplicity and the symmetry number, which for a complex and its clusters is that of its donors on the nearest ideal polyhedron, halved if it's chiral and its ligand isn't. A linear complex has the whole molecule's, if that is larger. Other forms, conformers and orbital degeneracy aren't counted. Solutes are at 1 mol/L, and water is the pure liquid.", "energies": "Final energies are single points by PySCF, in the def2-TZVPD basis with density fitting, in SMD's continuum of water at 25 °C, with SMD18's radii for Br and I and at least 2 Å for each metal. Elements past Kr have def2's scalar-relativistic core potentials, and there is no other relativity, no spin–orbit coupling and no counterpoise correction. The second continuum is C-PCM, with 1.2 times the van der Waals radii (1.32 Å for H, and at least 2.4 Å for metals) and no surface tensions. The values in a vacuum are on the same structures. There most ions with two or more negative charges don't bind their last electrons, which only the basis holds in. Open shells are unrestricted. Several fillings of the centre's open shell were tried where its levels lie close. ", "water": "With outer waters, a water molecule's chemical potential is the step from (H₂O)₁₂ to (H₂O)₁₃, by the means of about 16 searches of each. Without them, it's that of one molecule in the continuum, at 55.34 mol/L.", "protons": "With outer waters, the proton's chemical potential is calculated, as the step from (H₂O)₁₂ to H⁺(H₂O)₁₂. Without them it isn't calculated: its hydration free energy is −1112.5 kJ/mol, which Tissandier and colleagues derived from measurements (as given by Kelly, Cramer and Truhlar, J. Phys. Chem. B 111, 408).", "electrons": "The electron is at the standard hydrogen electrode, with H₂ gas at 1 bar calculated in the same method.", "properties": "Charges, spins and Wiberg's bond orders are of ωB97M-V's orbitals in SMD, in intrinsic atomic orbitals that are built on the free atoms' Hartree–Fock orbitals. The frontier levels are that calculation's too, where the lowest empty one is often a diffuse state, and the dipole is about the centre of mass.", "tests": "Of 464 species that were searched again with twice the starts, 13 came out over 14 kJ/mol lower with outer waters, which is 2.5 powers of ten in a constant, and 13 as much higher. The largest fall was 25 kJ/mol. Of 925 searches of outer waters on ions that had several, 1 ended over 25 kJ/mol above their middle one, or the lower of two. Such a stray is left out, but wouldn't be noticed in a complex with a ligand, which nearly always has only one. In 189 reactions with no outer waters, ωB97M-V/def2-QZVPPD was 2.9 kJ/mol from the main method on average (4.2% of their free energies' mean size). In 189 reactions with no outer waters, ωB97M-V by Psi4 was 0.9 kJ/mol from the main method on average (1.3% of their free energies' mean size).", "runs": "The runs below include those on rival forms, whose warnings needn't apply to the forms that are used."}, "doubts": ["Some of these results are doubtful; see the notes after them."], "results": [{"model": "with 12 outer waters", "equation": "[Ni(HO₂)(H₂O)₅]²⁺ + e⁻ ⇌ [Ni(HO₂)(H₂O)₅]⁺", "known_error": "Against 76 potentials that were measured, or follow from measured constants, ωB97M-V's values with 12 outer waters were 0.20 V off on average (34% of their mean size), with a mean error of +0.12. The other methods' average misses were: PBE0-D3(BJ) 0.19, r²SCAN-D4 0.31, CCSD(T) 0.08 (on 12). Between like-charged cases that differ only in the ion or the ligand, the 104 changes were off by 35% of their measured mean size, and 96% of the 83 of 0.2 V or more had the right sign. Within one oxidation state, the 46 changes were off by 14% of their measured mean size, and 100% of the 35 of 0.2 V or more had the right sign. The check of ωB97M-V, whose marks were 0.3 V, 50% and 85%, was passed. For the 13 with this case's charges, the mean error was +0.08, with a standard deviation of 0.17. Too few have this ion or this ligand to give an error for those.", "scatter": "Independent searches of one solute's outer waters scatter by about 6 kJ/mol, which here is a standard deviation of about 0.08 in the value.", "standard potential against the hydrogen electrode, in V": {"ωB97M-V": 1.15, "PBE0-D3(BJ)": 1.06, "r²SCAN-D4": 1.05}, "agreement": "The 3 methods agree in sign, and span 0.10, or 9% of ωB97M-V's value. They share the structures and the model of the water, whose errors aren't in that spread."}, {"model": "with no outer waters", "equation": "[Ni(HO₂)(H₂O)₅]²⁺ + e⁻ ⇌ [Ni(HO₂)(H₂O)₅]⁺", "known_error": "Against 76 potentials that were measured, or follow from measured constants, ωB97M-V's values with no outer waters were 0.47 V off on average (83% of their mean size), with a mean error of +0.43. The other methods' average misses were: PBE0-D3(BJ) 0.36, r²SCAN-D4 0.27, LC-ωPBE-D3(BJ) 0.44, CCSD(T) 0.29 (on 12). Between like-charged cases that differ only in the ion or the ligand, the 104 changes were off by 29% of their measured mean size, and 99% of the 83 of 0.2 V or more had the right sign. Within one oxidation state, the 46 changes were off by 18% of their measured mean size, and 100% of the 35 of 0.2 V or more had the right sign. The check of ωB97M-V, whose marks were 0.3 V, 50% and 85%, was missed. For the 13 with this case's charges, the mean error was +0.54, with a standard deviation of 0.17. Too few have this ion or this ligand to give an error for those.", "standard potential against the hydrogen electrode, in V": {"ωB97M-V": 1.15, "PBE0-D3(BJ)": 0.89, "r²SCAN-D4": 0.89, "LC-ωPBE-D3(BJ)": 0.89}, "agreement": "The 4 methods agree in sign, and span 0.26, or 23% of ωB97M-V's value. They share the structures and the model of the water, whose errors aren't in that spread.", "in_another_continuum": {"ωB97M-V in C-PCM": 1.32}}], "free_energy's_parts_kJ_per_mol, with H₂ as the reductant": {"ωB97M-V energy in a vacuum": 452.7, "ωB97M-V SMD solvation": 570.4, "the protons' cited hydration": -1112.5, "B3LYP-D4 nuclear motion, with spin and symmetry": -21.0, "total with no outer waters": -110.5, "ωB97M-V change to the model with outer waters": -0.2, "total with 12 outer waters": -110.7}, "species": [{"species": "[Ni(HO₂)(H₂O)₅]²⁺", "spin": "quartet", "spins_tried": ["doublet", "quartet"], "ωB97M-V_⟨S²⟩": 3.757, "coordination_number": 6, "shape": "octahedral", "opposite_each_other": ["H₂O and H₂O", "H₂O and H₂O", "H₂O and O of HO₂"], "bonds_to_the_centre": [{"donor": "O of HO₂", "B3LYP-D4_lengths_Å": [2.107], "ωB97M-V_bond_orders": [0.18]}, {"donor": "H₂O", "B3LYP-D4_lengths_Å": [2.062, 2.066, 2.069, 2.07, 2.105], "ωB97M-V_bond_orders": [0.18, 0.17, 0.17, 0.17, 0.15]}], "ωB97M-V_charges_e": {"Ni": 1.41, "HO₂": 0.02, "H₂O, on average": 0.12}, "ωB97M-V_spin_on_the_centre": 1.77, "the_ligands'_movable_protons_are_on": {"O": 1}, "most_positive_proton": {"on": "O", "ωB97M-V_charge_e": 0.449, "B3LYP-D4_bond_length_Å": 0.973}, "ωB97M-V_levels_eV": {"highest filled": -11.223, "lowest empty": -1.468}, "ωB97M-V_dipole_D": 9.61, "ωB97M-V_SMD_solvation_energy_kJ_per_mol": -947.4, "B3LYP-D4_zero_point_energy_kJ_per_mol": 372.3, "symmetry_number": 4, "searched": {"relaxations by the learned potential": 264, "constitutions ranked by DFT": 20, "forms that DFT began to relax": 13}, "other_forms": [{"form": "[Ni(HO₂)(H₂O)₅]²⁺", "spin": "doublet", "shape": "octahedral", "donors": {"O of HO₂": 1, "H₂O": 5}, "the_ligands'_movable_protons_are_on": {"O": 1}, "free_energy_above_it_with_no_outer_waters_kJ_per_mol": {"ωB97M-V": 8.1, "PBE0-D3(BJ)": 8.2, "r²SCAN-D4": 11.8, "LC-ωPBE-D3(BJ)": 7.7}}], "B3LYP-D4_harmonic_wavenumbers_cm⁻¹": "76i 31 57 78 100 120 122 144 148 152 155 183 183 206 227 290 324 344 354 363 371 381 460 464 484 491 516 588 615 628 634 639 803 1237 1527 1579 1580 1581 1582 1586 3081 3727 3742 3743 3743 3745 3802 3814 3815 3816 3818", "B3LYP-D4_atoms_Å": "Ni 0.000 0.000 0.000; O 1.562 0.355 -2.449; O 0.802 1.049 -1.642; O -0.870 1.761 0.625; O 0.995 -1.643 -0.861; O -1.653 -0.474 -1.151; O -0.783 -1.098 1.565; O 1.740 0.399 1.047; H 1.570 -0.582 -2.070; H -1.838 1.725 0.702; H -0.552 2.088 1.483; H 0.432 -2.362 -1.196; H 1.687 -2.061 -0.319; H -2.428 -0.736 -0.626; H -1.963 0.240 -1.733; H -0.980 -0.577 2.361; H -0.220 -1.830 1.868; H 1.637 0.391 2.014; H 2.156 1.252 0.837", "forms_compared_with_outer_waters": {"about": "Each is from its own search, and as DFT left it. Their free energies are by ωB97M-V and the learned potential's vibrations, and are unsure by about 10 kJ/mol. ", "forms": [{"form": "[Ni(HO₂)(H₂O)₅]²⁺", "spin": "quartet", "shape": "octahedral", "donors": {"O of HO₂": 1, "H₂O": 5}, "the_ligands'_movable_protons_are_on": {"O": 1}, "free_energy_kJ_per_mol": 0}, {"form": "[Ni(HO₂)(H₂O)₅]²⁺", "spin": "doublet", "shape": "octahedral", "donors": {"O of HO₂": 1, "H₂O": 5}, "the_ligands'_movable_protons_are_on": {"O": 1}, "free_energy_kJ_per_mol": 19}]}, "its_clusters_with_outer_waters": [{"hydrogen_bonds_given_to_the_outer_waters": 10, "hydrogen_bonds_taken_from_them": 4, "ωB97M-V_charge_on_them_e": 0.58, "B3LYP-D4_bonds_to_the_centre_Å": {"O of HO₂": [2.119], "H₂O": [2.073, 2.083, 2.087, 2.104, 2.109]}, "ωB97M-V_chemical_potential_less_that_with_no_outer_waters_kJ_per_mol": -24.6}], "the_first_cluster's_B3LYP-D4_atoms_Å": "Ni 0.000 0.000 0.000; O 1.443 -0.227 -2.501; O 0.941 0.725 -1.754; O -0.445 1.964 0.548; O 0.573 -1.870 -0.788; O -1.783 -0.110 -1.112; O -0.938 -0.792 1.682; O 1.838 0.095 0.953; H 1.203 -1.094 -1.996; H -1.189 2.308 -0.015; H -0.791 1.960 1.476; H -0.162 -2.512 -0.989; H 1.233 -2.323 -0.189; H -2.421 -0.693 -0.640; H -1.662 -0.545 -2.000; H -1.179 -0.049 2.290; H -0.361 -1.402 2.216; H 1.838 0.197 1.937; H 2.469 0.777 0.594; O -1.500 -1.545 -3.377; H -1.575 -2.376 -2.857; H -2.274 -1.538 -3.961; O 0.420 1.925 4.994; H 0.176 1.670 5.922; H 0.782 2.824 5.051; O 0.756 -2.276 3.161; H 0.442 -2.794 3.917; H 1.220 -1.485 3.532; O -1.523 -3.432 -1.348; H -2.179 -3.110 -0.685; H -1.479 -4.395 -1.254; O -3.029 -2.012 0.432; H -3.893 -2.080 0.866; H -2.392 -1.676 1.106; O 1.948 0.107 3.677; H 2.855 0.136 4.018; H 1.440 0.783 4.194; O 1.537 3.837 0.048; H 1.595 4.461 0.787; H 0.814 3.213 0.291; O 3.480 1.941 -0.088; H 4.237 2.162 0.475; H 2.874 2.724 -0.034; O -0.235 1.199 7.530; H 0.201 0.375 7.800; H -1.183 1.022 7.644; O -2.421 2.561 -1.194; H -3.288 2.779 -0.819; H -2.421 1.582 -1.302; O -1.399 1.510 3.038; H -0.796 1.706 3.801; H -2.282 1.813 3.298; O 2.415 -2.670 0.954; H 1.873 -2.782 1.766; H 2.592 -1.707 0.963"}, {"species": "[Ni(HO₂)(H₂O)₅]⁺", "spin": "triplet", "spins_tried": ["triplet"], "ωB97M-V_⟨S²⟩": 2.003, "coordination_number": 6, "shape": "octahedral", "opposite_each_other": ["H₂O and H₂O", "H₂O and H₂O", "H₂O and O of HO₂"], "bonds_to_the_centre": [{"donor": "O of HO₂", "B3LYP-D4_lengths_Å": [1.998], "ωB97M-V_bond_orders": [0.28]}, {"donor": "H₂O", "B3LYP-D4_lengths_Å": [2.103, 2.109, 2.113, 2.117, 2.119], "ωB97M-V_bond_orders": [0.16, 0.15, 0.15, 0.15, 0.14]}], "ωB97M-V_charges_e": {"Ni": 1.38, "HO₂": -0.76, "H₂O, on average": 0.08}, "ωB97M-V_spin_on_the_centre": 1.76, "the_ligands'_movable_protons_are_on": {"O": 1}, "most_positive_proton": {"on": "O", "ωB97M-V_charge_e": 0.433, "B3LYP-D4_bond_length_Å": 0.971}, "ωB97M-V_levels_eV": {"highest filled": -9.081, "lowest empty": 0.497}, "ωB97M-V_dipole_D": 10.33, "ωB97M-V_SMD_solvation_energy_kJ_per_mol": -377.0, "B3LYP-D4_zero_point_energy_kJ_per_mol": 368.1, "symmetry_number": 4, "searched": {"relaxations by the learned potential": 396, "constitutions ranked by DFT": 36, "forms that DFT began to relax": 8}, "other_forms": [{"form": "[Ni(HO₂)(H₂O)₄]⁺", "spin": "triplet", "shape": "square pyramidal", "donors": {"O of HO₂": 1, "H₂O": 4}, "the_ligands'_movable_protons_are_on": {"O": 1}, "free_energy_above_it_with_no_outer_waters_kJ_per_mol": {"ωB97M-V": 19.5, "PBE0-D3(BJ)": 14.2, "r²SCAN-D4": 20.4, "LC-ωPBE-D3(BJ)": 13.0}}], "B3LYP-D4_harmonic_wavenumbers_cm⁻¹": "16 54 79 106 114 122 139 145 146 154 163 166 177 210 254 256 294 310 319 332 338 427 436 440 446 450 464 554 565 573 575 595 840 893 1277 1573 1576 1578 1581 1586 3384 3733 3747 3752 3752 3753 3797 3822 3825 3826 3828", "B3LYP-D4_atoms_Å": "Ni 0.000 0.000 0.000; O -1.341 0.238 -2.520; O -0.636 1.082 -1.554; O -1.607 0.690 1.192; O 1.711 -0.648 -1.058; O -1.078 -1.663 -0.701; O 0.701 -1.130 1.650; O 1.114 1.667 0.655; H 0.691 -0.648 2.493; H -1.869 -1.863 -0.176; H -2.021 0.009 1.747; H 1.832 -1.611 -1.057; H 2.041 1.465 0.857; H -0.685 0.116 -3.228; H 0.186 -1.937 1.815; H 1.650 -0.401 -1.996; H -1.405 -1.227 -1.527; H -2.323 1.033 0.632; H 0.758 2.072 1.462", "its_clusters_with_outer_waters": [{"hydrogen_bonds_given_to_the_outer_waters": 10, "hydrogen_bonds_taken_from_them": 5, "ωB97M-V_charge_on_them_e": 0.28, "B3LYP-D4_bonds_to_the_centre_Å": {"O of HO₂": [2.042], "H₂O": [2.085, 2.097, 2.11, 2.119, 2.149]}, "ωB97M-V_chemical_potential_less_that_with_no_outer_waters_kJ_per_mol": -31.8}], "the_first_cluster's_B3LYP-D4_atoms_Å": "Ni 0.000 0.000 0.000; O -1.561 0.496 -2.394; O -0.454 1.097 -1.661; O -1.774 0.704 0.869; O 1.794 -0.785 -0.884; O -1.133 -1.616 -0.773; O 0.435 -1.180 1.695; O 1.206 1.537 0.731; H 0.409 -0.626 2.511; H -1.712 -1.962 -0.057; H -2.027 0.336 1.746; H 1.634 -1.715 -1.186; H 2.069 1.147 1.015; H -1.131 0.200 -3.238; H -0.301 -1.821 1.797; H 1.984 -0.263 -1.699; H -1.674 -1.111 -1.420; H -1.869 1.682 0.952; H 0.827 2.002 1.521; O -2.031 -2.526 1.647; H -2.350 -1.887 2.324; H -2.311 -3.405 1.944; O 1.691 5.094 1.951; H 1.731 4.770 1.016; H 2.614 5.146 2.242; O 0.141 2.978 2.775; H 0.741 3.752 2.639; H -0.680 3.210 2.282; O -0.180 -0.326 -4.631; H -0.426 0.137 -5.447; H 0.646 0.111 -4.326; O 0.140 0.467 3.889; H 0.205 1.409 3.602; H 0.646 0.395 4.712; O -0.958 3.640 -1.403; H -1.451 3.966 -2.170; H -0.811 2.649 -1.551; O 3.474 0.073 1.123; H 4.292 0.463 0.780; H 3.072 -0.400 0.359; O 1.745 0.876 -3.058; H 0.900 1.107 -2.561; H 2.247 1.700 -3.149; O 1.679 3.965 -0.569; H 0.785 4.065 -0.963; H 1.638 3.055 -0.199; O 0.908 -3.227 -1.689; H 0.048 -2.847 -1.399; H 1.079 -3.963 -1.081; O -1.969 3.429 1.073; H -2.844 3.826 1.196; H -1.684 3.641 0.145; O -2.390 -0.390 3.334; H -3.103 -0.008 3.867; H -1.541 -0.089 3.737"}], "notes_on_the_results": {"doubts": ["[Ni(HO₂)(H₂O)₅]²⁺: Its HO₂ has a spin population of 1.0 in ωB97M-V, and so is largely a radical. The centre's oxidation state is only formal.", "[Ni(HO₂)(H₂O)₅]²⁺: In a cluster with outer waters: Its HO₂ has a spin population of 1.0 in ωB97M-V, and so is largely a radical. The centre's oxidation state is only formal."]}, "run_times": ["a search by a learned potential (OrbMol-v2, with a cheap continuum), with single points and forces by B3LYP-D4 in C-PCM water in PySCF, 4 runs (19 atoms): 361 to 1,072 s each on 8 vCPUs (AMD EPYC, Intel Xeon).", "relaxation of the likeliest forms by B3LYP-D4 in C-PCM water, in PySCF, 6 runs (16 to 19 atoms): 101 to 1,118 s each on 8 vCPUs (AMD EPYC, Intel Xeon).", "a search by a learned potential (OrbMol-v2, with a cheap continuum), with single points by B3LYP-D4 in C-PCM water in PySCF, 2 runs (3 to 19 atoms): 18 to 279 s each on 8 vCPUs (AMD EPYC, Intel Xeon).", "relaxation of the likeliest forms by B3LYP-D4 in C-PCM water, in PySCF (3 atoms): 17 s on 4 vCPUs (AMD EPYC).", "vibrations by B3LYP-D4 in C-PCM water, in PySCF, 2 runs (2 to 3 atoms): 5 to 7 s each on 4 vCPUs (AMD EPYC).", "def2-TZVPD single points in PySCF, in four functionals in SMD water, and in ωB97M-V also in C-PCM and a vacuum, 12 runs (2 to 19 atoms): 5 to 693 s each on 4 vCPUs (AMD EPYC, Intel Xeon).", "vibrations by B3LYP-D4 in C-PCM water, in PySCF, 4 runs (16 to 19 atoms): 279 to 464 s each on 16 vCPUs (AMD EPYC, Intel Xeon).", "a search of outer waters by a learned potential (OrbMol-v2, with a cheap continuum), 3 runs (55 atoms): 964 to 1,201 s each on 32 vCPUs (AMD EPYC).", "relaxation with outer waters by B3LYP-D4 in C-PCM water, in PySCF, 3 runs (55 atoms): 1,163 to 4,297 s each on 16 vCPUs (AMD EPYC).", "def2-TZVPD single points in PySCF, in three functionals in SMD water, 3 runs (55 atoms): 1,547 to 2,310 s each on 16 vCPUs (AMD EPYC, Intel Xeon).", "vibrations with outer waters by B3LYP-D4 in C-PCM water, in PySCF, 6 runs (55 atoms): 1,940 to 2,571 s each on 32 vCPUs (AMD EPYC, Intel Xeon).", "relaxation by B3LYP-D4 in C-PCM water, in PySCF (2 atoms): 17 s on 4 vCPUs (AMD EPYC)."]}